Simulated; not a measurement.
{"formula": "Tl2MnCl3F", "space_group": "Immm", "property": "refractive index and optical absorption", "method": {"name": "r²SCAN+U+rVV10 by independent particles, moved to HSE06's gap, without excitons, local fields, phonons or spin–orbit coupling", "program": "dft", "known_error": "We have no test on magnets, and in our tests on 54 other crystals with direct gaps over 1.2 eV, it missed the refractive index measured below the gap by 3% on average."}, "notes": ["In a magnet one shift for all transitions is crude, and those within an ion's own shell, which colour many such crystals, are missing. If p, d or f levels of Tl form a band edge, spin–orbit coupling mixes them, which can brighten a weak or forbidden transition, though not one that parity forbids, and can shrink the spread between polarisations.", "Spin–orbit coupling, which is left out, narrows the band gap by an estimated 0.27 eV, and may move the onsets by as much.", "The onsets share the error of HSE06's gap. In our tests on 44 magnetic insulators of 3d metals, HSE06 missed the measured gap, mostly an edge of absorption, by 0.7 eV on average, and was usually too wide.", "The remaining notes are on the crystal's structure and ground state.", "In our tests on five chlorides and bromides, the gap in r²SCAN with a U was up to 1.5 eV too narrow. We have tested no fluoride, whose gap may be several eV too narrow.", "With spin–orbit coupling a gap in r²SCAN+U+rVV10 is usually too narrow, so it needn't be nearer the real one than the gap without.", "r²SCAN+U+rVV10 can choose the wrong magnetic order, or give one to a crystal that really has none."], "structure": {"cell": {"a": 4.082, "b": 5.09, "c": 16.456}, "sites": [["Tl", "4i", 0, 0, 0.3508], ["Mn", "2a", 0, 0, 0], ["Cl", "2d", 0.5, 0, 0.5], ["Cl", "4i", 0, 0, 0.1568], ["F", "2b", 0, 0.5, 0.5]], "relaxed_in": "r²SCAN+U+rVV10 (U = 1.7 eV on Mn)", "starting_structure": "a calculated one from the Alexandria database"}, "values": {"refractive_index_at_long_wavelengths": 2.01, "electronic_permittivity": 4.06, "refractive_index_at_589_nm": 2.08, "refractive_index_at_589_nm_by_polarisation": {"along a": 2.06, "along b": 2.1, "along c": 2.08}, "birefringence_at_long_wavelengths": 0.041, "birefringence_at_589_nm": 0.04, "abbe_number": 21, "onset_of_direct_absorption_at_1_per_μm_eV": 3.73, "onset_above_band_gap_eV": 0.3, "onset_of_direct_absorption_at_10_per_μm_eV": 4.73, "direct_absorption_at_589_nm_per_μm": 0, "efficiency_of_an_ideal_solar_cell_0.5_μm_thick_by_direct_absorption_percent": 0.8}, "ground_state": {"method": "r²SCAN+U+rVV10", "program": "dft", "energy_above_hull_meV_per_atom": 12, "magnetic_order": "antiferromagnetic"}, "notes_on_the_results": {"notes": ["Every transition is moved up by 0.54 eV, which makes the least direct gap 3.43 eV, as in HSE06. That is also its band gap.", "The transition across r²SCAN+U+rVV10's least direct gap is forbidden or nearly so: its Kane energy 2|p|²/m is under 0.01 eV. The first transition at that point whose mean Kane energy is 1 eV or more lies 0.36 eV higher.", "Direct absorption that is under 1 per μm, but can still matter in a thick piece, begins at the least direct gap of 3.43 eV.", "Some polarisation reaches 1 per μm at 3.48 eV, and at 4.29 eV all of them do, a spread of 0.81 eV. By axis, it is first reached at 3.48 eV along a, 4.29 eV along b and 4.26 eV along c.", "Up to 10 eV, the mean ε₂, smoothed by 0.1 eV, has a peak of 7.5 at 6.6 eV."]}, "run_times": {"this_property": ["HSE06 single point with band energies (14 atoms, 24 k-points, bands at 4 k-points, spin-polarised): 26 s on 16 vCPUs (AMD EPYC).", "r²SCAN+U+rVV10 single point with independent-particle optics (14 atoms, 135 k-points, 142 bands, k·p interpolation between the k-points, spin-polarised): 1.9 min on 16 vCPUs (Intel Xeon).", "r²SCAN+U+rVV10 single point with independent-particle optics (14 atoms, 135 k-points, 1 k-point for the optics, 39 empty bands, spin-polarised): 24 s on 16 vCPUs (AMD EPYC).", "Together these used 43 vCPU-minutes."]}}